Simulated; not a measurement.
{"property": "adsorption energy", "adsorbate": "EtOH", "adsorbate_name": "ethanol", "adsorbate_formula": "C2H6O", "surface": "bare β-Ga₂O₃(010)", "series": ["Adsorption of water and the alcohols, ROH, on bare β-Ga₂O₃(010), changing the group R", "Adsorption of ethyl compounds, EtX, on bare β-Ga₂O₃(010), changing the head group X", "Adsorption of EtOH on bare oxides, changing the oxide", "Adsorption of EtOH on β-Ga₂O₃(010), changing how the surface is ended"], "definition": "The energy of the slab with one adsorbate, less those of the relaxed clean slab and the free adsorbate, so that a negative one means binding. It has no zero-point, thermal or spin–orbit term.", "method": "Plane-wave PAW DFT, with a dipole correction and Gaussian smearing of 0.01 eV, extrapolated to none. r²SCAN+rVV10 relaxed the slabs at a cutoff of 570 eV with the Γ point. rev-vdW-DF2, RPBE-D3, HSE06-D3 and ωB97M-V are self-consistent single points on those structures, at 510 eV (570 for ωB97M-V). D3 is the dftd3 library's, with zero damping for RPBE and Becke–Johnson damping for HSE06. The free adsorbate is in a box, at Γ, relaxed from a conformer that the learned potential OrbMol chose. The DFT code's cutoffs are the middle of a smooth edge, and its single points have its search for lower electronic states. The slab's runs have no spin, and that with the adsorbate was tested for a magnetic state.", "slab": "The slab was cut from the bulk crystal, with 6 planes, of which the lowest 2 are held. Its back is bare and relaxed. Its cell has 48 Ga and 72 O, and one adsorbate on one side, which is 0.73 per nm².", "search": "The learned potential PET-MAD with D3 proposed poses from 80 starts and 48 further moves. DFT took a few steps in 10 trials, and went on to relax 4. The search was for the whole molecule, and didn't look for its reactions, whose products may lie much lower. Starts were put in contact, so a barrier may lie between the gas and a structure here.", "known_errors": "Against 25 measured energies of small molecules on bare MgO, TiO₂ and ZnO, r²SCAN+rVV10 passed our check. It missed them by 0.12 eV on average (20% of their mean), always binding too strongly, and changes between like cases by 0.08 eV (23%). The other methods' errors in the energies were 9% in rev-vdW-DF2, 17% in RPBE-D3, 24% in HSE06-D3 and 19% in ωB97M-V. In 76 adsorptions of molecules on silicon and, less often, its oxide and nitride, mostly weak ones, the mean differences from our values corrected to CCSD(T) were 8% (0.05 eV) for r²SCAN+rVV10, 10% for rev-vdW-DF2, 12% for ωB97M-V, 15% for RPBE-D3 and 17% for HSE06-D3. In 70 random cases, two searches that were at least as thorough as this one differed by over 0.05 eV in five (by up to 1.2 eV, or about 50%), and in a sixth only one of them found a minimum with the molecule whole. So a lower structure is missed in a few per cent or more. In 25 cases, 1.3 to 2 times the area moved the energy by 0.02 eV on average (1%), and 0.19 at most. In 27 cases on nine crystalline faces, a slab half as thick again moved it by 0.01 eV on average (1%) and 0.08 at most, but on rutile TiO₂(110) the thickness moved it by up to 0.3 eV (12%).", "notes": ["The energies here count from a higher, metastable form."], "adsorption_energy_eV": {"r²SCAN+rVV10": -2.02, "rev-vdW-DF2": -1.76, "RPBE-D3": -1.59, "HSE06-D3": -1.92, "ωB97M-V": -1.96}, "agreement": "The 5 functionals agree on the sign. They span 0.43 eV, or 21% of r²SCAN+rVV10's value.", "log10_of_the_desorption_rate_per_s": {"about": "Only an estimate, which takes the binding energy for the barrier. Its prefactor of 1e16 per second is assumed, and could be off by two or three powers of ten. Each 0.1 eV of error in the energy is about another, and r²SCAN+rVV10 mostly binds too strongly, so the true rate is probably higher, and may lie outside the range. A reaction may come first.", "150 °C": {"r²SCAN+rVV10": -8, "range_over_the_functionals": [-8, -3]}, "300 °C": {"r²SCAN+rVV10": -2, "range_over_the_functionals": [-2, 2]}}, "in_r²SCAN+rVV10": {"geometry": {"about": "A bond here is a distance within 0.4 Å of the sum of two covalent radii, or 0.3 Å with H.", "binding": "Its O is bonded to 1 Ga of the surface. It donates 1 hydrogen bond.", "bonds_to_the_surface": {"adsorbate O (which had bonds to 1 C and 1 H) to surface Ga (which had bonds to 3 O)": {"ang": [1.94], "bond_index_ICOBI": [0.47]}}, "hydrogen_bonds_ang": [{"adsorbate O–H···O": 1.47}], "height_of_its_lowest_O_over_the_outermost_O_ang": 1.31, "its_most_changed_bonds_free_and_adsorbed_ang": {"O–H": [[0.96, 1.053]], "C–O": [[1.426, 1.454]]}, "angles_free_and_adsorbed_deg": {"at its bonded O": [[108.3], [110.0]]}, "largest_move_in_the_slab_but_for_H_ang": {"Ga": 0.32}, "shortest_distance_to_its_periodic_images_ang": 9.02}, "parts_of_the_energy_eV": {"straining_the_slab": 0.35, "straining_the_adsorbate": 0.23, "joining_the_two_in_those_shapes": -2.6}, "rVV10's_term_within_the_whole_eV": -0.27, "bader_charges_e": {"net_on_the_adsorbate's_atoms": 0.05, "at_its_closest_bonds_before_and_after": {"adsorbate O (which had bonds to 1 C and 1 H)": [-1.11, -1.2], "surface Ga (which had bonds to 3 O)": [1.85, 1.94]}}, "dipole_of_the_free_adsorbate_debye": 1.54, "shift_of_the_vacuum_level_on_adsorption_eV": -0.63, "structure": {"about": "In Å, from the slab's nearest atom, with z along the outward normal.", "cell_ang": [[11.595, 0.0, 0.0], [-2.913, 11.854, 0.0], [0.0, 0.0, 29.0]], "adsorbate": ["C -1.04 -1.97 2.39", "C 0.46 -2.20 2.49", "O 1.16 -1.82 1.28", "H -1.45 -2.55 1.56", "H -1.26 -0.90 2.29", "H -1.52 -2.31 3.30", "H 0.90 -1.62 3.31", "H 0.67 -3.26 2.66", "H 0.70 -0.98 0.85"], "nearest_atoms_of_the_slab": ["O 0.00 0.00 0.00", "Ga 1.20 -3.13 -0.16", "O -0.34 -4.00 -0.10", "O 2.60 0.41 -0.04", "Ga 1.12 -0.02 -1.55", "O 1.31 -1.94 -1.59", "Ga -1.66 -0.41 -0.42", "O -3.05 -4.21 -0.04", "O 2.71 -4.17 -0.09", "O -1.76 -1.83 -1.57", "O -3.19 0.40 -0.01", "Ga -1.50 -3.80 -1.49", "Ga 4.14 -0.46 -0.37", "Ga -4.61 -3.38 -0.41"]}}, "orbital_levels_from_the_vacuum_eV": {"about": "A thin slab's edges differ from a thick crystal's, and may be those of either face. An empty level within 1.2 eV of the vacuum is left out.", "r²SCAN+rVV10": {"clean_slab_over_the_whole_zone": {"highest_filled": -6.41, "lowest_empty": -4.49}, "free_adsorbate": {"highest_filled": -6.51}, "with_the_adsorbate_on_the_mesh": {"highest_filled": -5.78, "lowest_empty": -3.83, "shares_of_those_on_the_adsorbate": [0.0, 0.01]}}, "HSE06": {"clean_slab_over_the_whole_zone": {"highest_filled": -7.19, "lowest_empty": -4.08}, "free_adsorbate": {"highest_filled": -7.46}, "with_the_adsorbate_on_the_mesh": {"highest_filled": -6.58, "lowest_empty": -3.43, "shares_of_those_on_the_adsorbate": [0.0, 0.01]}}}, "runs_below": "They are those on the slab with its adsorbate, and any that ran out of memory. The references' had like inputs, and are left out with their warnings. The first steps were stopped after six on purpose, which the DFT code can call a failure.", "run_times": ["search for poses with the learned potential PET-MAD-S 1.6.0 and D3 (129 atoms): 1,199 s on 16 vCPUs (AMD EPYC).", "r²SCAN+rVV10 first steps from several poses in the DFT code, 3 runs (129 atoms): 266 to 516 s each on 8 vCPUs (AMD EPYC).", "r²SCAN+rVV10 relaxation, 4 runs (129 atoms): 48 to 247 s each on 8 vCPUs (AMD EPYC).", "r²SCAN+rVV10 single point, 2 runs (129 atoms): 160 to 287 s each on 8 vCPUs (AMD EPYC).", "rev-vdW-DF2 and RPBE single points (129 atoms): 72 s on 8 vCPUs (AMD EPYC).", "HSE06 single point (129 atoms): 16 s on one H200.", "ωB97M-V single point (129 atoms): 26 s on one H200."]}